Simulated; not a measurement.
{"formula": "BaRhSbO6", "space_group": "P312", "property": "lattice thermal conductivity", "of": {"temperature_K": 600}, "method": {"name": "the phonons' Boltzmann equation with three-phonon, four-phonon and isotope scattering but none by spins, and wave-like tunnelling between branches, on forces from r²SCAN", "program": "The DFT code, phono3py 4.13 and FourPhonon 1.3, with our own scripts for the force constants", "known_error": "In our test of r²SCAN near 300 K on 44 crystals that are bonded in three dimensions, it lay typically 13% above single crystals' measured values and 50% above polycrystals', and one in ten was off by a factor of 2. None of those was a metal or a magnet, or held hydrogen."}, "notes": ["The crystal is taken as perfectly ordered, and any mixing of its elements on one kind of site, as in a solid solution, would usually lower the conductivity, and greatly if their masses differ widely.", "The conductivity is a mean over directions, for the perfect lattice as it is at 0 K, whether or not that survives to this temperature.", "The force constants were fitted to the forces in 78 randomly displaced supercells, with Born charges found by perturbation theory with PBEsol+U, on the crystal as relaxed in that, with a U of 3.5 eV on Rh.", "The forces are those of the antiferromagnetic state that was calculated, at 0 K. Heat that the spins carry is left out, and so is their scattering of phonons. That scattering would lower the lattice's part, above all where the spins are disordered. In our test at 300 K, MnF₂, MnO and MnTe, and NiO and Fe₂O₃ with a U, came out at 0.7 to 1.4 times their measured conductivities, but Cr₂O₃ at 3.4 times.", "The strongest bonds set the cubic forces' share, which says little of a loosely held atom.", "The carriers' medians are weighted by the heat that each mode carries, and that of the free path needn't be the product of the other two. These medians follow whichever modes still carry the heat, so more scattering can raise them.", "The carriers' speed along a direction is only its part that way, and the figures that name no direction are of the mean.", "Branches are counted from the lowest at each wavevector.", "The phonons' mesh has 1,089 wavevectors, and a listed mode's share of the heat is that of all its equivalent wavevectors together. The modes nearest Γ also stand for the longer waves that the mesh misses, so their shares, and those of the lowest frequencies, depend on the mesh.", "Tunnelling between branches is in the conductivity, and is left out of the shares of the heat and of the medians.", "The heat capacity and the diffusivity too are the vibrations' alone.", "Wavevectors q are in the reciprocal axes of the conventional cell.", "The values leave out spin–orbit coupling.", "The remaining notes are on the crystal's structure and ground state.", "The magnetic orders were compared without spin–orbit coupling, which is strong on Rh, and can change which is lowest.", "r²SCAN can choose the wrong magnetic order, or give one to a crystal that really has none."], "caution": "Some of these results are doubtful; see the notes after them.", "values": {"conductivity_W_per_m_K": 2.4, "conductivity_by_axis_W_per_m_K": {"a": 2.9, "b": 2.9, "c": 1.4}, "isotopically_pure_conductivity_W_per_m_K": 2.4, "conductivity_in_100_nm_grains_W_per_m_K": 2.1, "conductivity_by_axis_within_one_100_nm_grain_W_per_m_K": {"a": 2.6, "b": 2.6, "c": 1.2}, "frequency_below_which_heat_is_carried_in_100_nm_grains_cm-1": {"50%": 63, "90%": 247}, "percent_of_heat_by_the_lowest_three_branches_in_100_nm_grains": 64, "lattice_thermal_diffusivity_mm2_per_s": 0.97, "isochoric_heat_capacity_MJ_per_m3_K": 2.49, "heat_carriers": {"median_free_path_nm": 8.4, "median_speed_km_per_s": 2.5, "median_lifetime_ps": 4.1, "percent_of_heat_capacity_that_carries_half_the_heat": 2.1}, "heat_carriers_along_the_best_direction": {"median_speed_km_per_s": 1.9, "median_lifetime_ps": 3.9, "percent_of_heat_capacity_that_carries_half_the_heat": 1.5}, "heat_carriers_along_the_worst_direction": {"median_speed_km_per_s": 1.7, "median_lifetime_ps": 5.4, "percent_of_heat_capacity_that_carries_half_the_heat": 0.51}, "frequency_below_which_heat_is_carried_cm-1": {"50%": 59, "90%": 216}, "percent_of_heat_by_frequency_cm-1": {"0 to 50": 38, "50 to 100": 36, "100 to 150": 10, "150 to 200": 5, "200 to 250": 2, "250 to 300": 3, "300 to 350": 1, "over 350": 4}, "percent_of_heat_by_branch": {"1": 22, "2": 22, "3": 25, "4": 4, "5": 2, "6": 7, "7 to 27": 19}, "modes_that_carry_the_most_heat": [{"branch": 3, "at": "q = (1/11, 0, 0)", "equivalent_wavevectors": 6, "frequency_cm-1": 39, "speed_km_per_s": 5.7, "lifetime_ps": 17, "percent_of_heat": 7.5}, {"branch": 3, "at": "q = (1/11, 0, 1/9)", "equivalent_wavevectors": 12, "frequency_cm-1": 46, "speed_km_per_s": 5.1, "lifetime_ps": 6.4, "percent_of_heat": 4.0}, {"branch": 2, "at": "q = (1/11, 0, 1/9)", "equivalent_wavevectors": 12, "frequency_cm-1": 25, "speed_km_per_s": 2.7, "lifetime_ps": 17, "percent_of_heat": 3.0}, {"branch": 1, "at": "q = (1/11, 0, 1/9)", "equivalent_wavevectors": 12, "frequency_cm-1": 23, "speed_km_per_s": 3.2, "lifetime_ps": 9.3, "percent_of_heat": 2.2}, {"branch": 3, "at": "q = (0, 0, 1/9)", "equivalent_wavevectors": 2, "frequency_cm-1": 27, "speed_km_per_s": 4.1, "lifetime_ps": 25, "percent_of_heat": 2.1}, {"branch": 3, "at": "q = (1/11, 1/11, 0)", "equivalent_wavevectors": 6, "frequency_cm-1": 64, "speed_km_per_s": 4.5, "lifetime_ps": 7.6, "percent_of_heat": 1.6}, {"branch": 3, "at": "q = (1/11, 0, 2/9)", "equivalent_wavevectors": 12, "frequency_cm-1": 61, "speed_km_per_s": 3.8, "lifetime_ps": 4.7, "percent_of_heat": 1.3}, {"branch": 2, "at": "q = (1/11, 0, 0)", "equivalent_wavevectors": 6, "frequency_cm-1": 21, "speed_km_per_s": 3.1, "lifetime_ps": 8.2, "percent_of_heat": 1.1}], "heat_capacity_weighted_anharmonic_linewidth_percent_of_frequency": 3.8, "cubic_forces_at_classical_thermal_displacements_percent_of_harmonic": 22, "four_phonon_percent_of_heat_carrying_phonons_scattering": 12, "tunnelling_percent_of_conductivity": 13}, "structure": {"cell": {"a": 5.269, "c": 5.772}, "sites": [["Ba", "1a", 0, 0, 0], ["Rh", "1d", "1/3", "2/3", 0.5], ["Sb", "1f", "2/3", "1/3", 0.5], ["O", "6l", 0.0051, 0.3908, 0.3065]], "relaxed_in": "r²SCAN", "starting_structure": "a calculated one from the Alexandria database"}, "ground_state": {"method": "r²SCAN", "program": "dft", "energy_above_hull_meV_per_atom": 50, "magnetic_order": "antiferromagnetic"}, "notes_on_the_results": {"notes": ["The conductivity would be 13% higher without four-phonon scattering, and unchanged in the relaxation-time approximation.", "Our own correction for the longest sound waves, which phono3py's mesh samples poorly, gives 8% of the conductivity.", "The grains' walls are taken to scatter every phonon. The conductivity in grains includes 0.32 W/(m K) of tunnelling, which was calculated again with the walls' scattering added to the modes' widths. The values by axis within one grain include tunnelling.", "Tunnelling isn't calculated again for the mean values without four-phonon scattering and with one isotope of each element, but is held at 0.32 W/(m K).", "By the fitted force constants, the lowest optical mode at Γ is 89 cm⁻¹, moving the atoms mostly perpendicular to c, with 70% of its kinetic energy on Ba and 11% on Sb; and the lowest mode of the waves that double the cell, at L, is 36 cm⁻¹, moving the atoms mostly perpendicular to c, with 42% of its kinetic energy on Ba, 23% on O, 19% on Sb and 16% on Rh. Under 40 cm⁻¹ the fit can be off by tens of cm⁻¹, and can hide a weak instability. A mode can be low because its atoms are heavy, so these shares needn't show which atom is held most loosely.", "A separate calculation of its harmonic spectrum, by frozen waves, found no imaginary mode at its own wavevectors.", "The remaining notes are on the crystal's structure and ground state.", "Without a U, the gap in r²SCAN of a compound with moments on an open d shell can be several times too narrow."]}, "run_times": {"this_property": ["Drawing of randomly displaced supercells: 2 s on 4 vCPUs (AMD EPYC).", "r²SCAN single point, 82 runs (spin-polarised): from 27 s (54 atoms, 18 k-points) to 3.9 min (90 atoms, 20 k-points) on 16 vCPUs, summing to 1.9 h.", "PBEsol+U single point, 6 runs (18 atoms, spin-polarised): from 10 s (48 k-points) to 38 s (192 k-points) on 4 vCPUs (AMD EPYC), summing to 1.9 min.", "PBEsol+U search for the lowest filling of the orbitals, 2 runs (18 atoms, 12 k-points, spin-polarised, light settings): 7 to 8 s each on 4 vCPUs (AMD EPYC).", "PBEsol+U relaxation (18 atoms, 75 k-points, spin-polarised, 5 steps): 12 s on 16 vCPUs (AMD EPYC).", "PBEsol+U single point with band energies, 3 runs (18 atoms, 196 k-points, spin-polarised): from 16 s (bands at 16 k-points) to 17 s (bands at 70 k-points) on 16 vCPUs, summing to 49 s.", "PBEsol+U DFPT permittivity and Born charges with their ground state (18 atoms, 196 k-points, further k-points of its own for the field's response, spin-polarised): 35 s on 16 vCPUs (AMD EPYC).", "phono3py and FourPhonon, phonon Boltzmann transport with three-phonon scattering and randomly sampled four-phonon processes, after a fit of force constants to given forces (9 atoms, 1,089 three-phonon q-points): 4.0 min on 16 vCPUs (AMD EPYC).", "Together these used 33 vCPU-hours."]}}